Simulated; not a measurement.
{"formula": "Sr2FeAuO6", "space_group": "C2/m", "property": "orbital make-up of the electronic states", "method": {"name": "r²SCAN+U (U = 2.5 eV on Fe), with Löwdin's projections of the states", "program": "our DFT code", "known_error": "In our tests on eleven compounds of Cr to Ni, VASP's U, which acts on other orbitals than our DFT code's, gave the d states 1 to 9 points more of the valence edge, in one made the lowest empty state another band's, and moved the d states' centre up by up to 0.4 eV and the anion's p down by up to 0.6 in the five where those were compared, while another choice of orbitals often changes a share by 10 to 60% of itself."}, "notes": ["Our DFT code projects the states on free atoms' orbitals, made orthogonal by Löwdin's method, and our own script averages over energy, so counts and shares are approximate.", "A shell's centre is the mean energy of the middle 80% of its filled states, over all its element's atoms, and its marks are the means around their 10% and 90% points. Its count includes its share of the bonds, so a formally empty shell has one too.", "What a shell has below the lowest energy that is counted, as in the 2s bands of N, O and F, is left out, so its count can be short.", "Energies are from the valence-band top, and states are counted down to −12 eV. A shell may have gaps between its marks, so its centre is a mean and needn't be a level. Weight in a distant band can pull a mark far out, and the centre too.", "The U lowers the filled states of the shell that it acts on and raises the empty ones, so these figures depend on its size.", "The shares of the highest filled and the lowest empty state are means over any states that are degenerate with them. Those within 0.3 eV can differ, since a flatter band nearby can outweigh that state.", "The rest of the states lies in shells that aren't named, such as most elements' outer s, or in no orbital, as between the atoms. Most metals' empty p shells aren't projected on, so their neighbours' counts and shares take in part of that weight.", "The empty d shell of Sr is projected on for the shares, and not for the counts.", "The d shell of Sr is wide enough to take in part of the neighbours' states, so its weight in the filled states can be too high.", "These states are calculated without spin–orbit coupling, which would split Au 5d.", "The remaining notes are on the crystal's structure and ground state.", "In our tests on oxides, the gap in r²SCAN with a U missed measured ones by 0.5 eV on average, and was about as often too wide as too narrow.", "r²SCAN+U can choose the wrong magnetic order, or give one to a crystal that really has none."], "structure": {"cell": {"a": 9.668, "b": 5.559, "c": 5.653, "beta": 125.79}, "sites": [["Sr", "4i", 0.2501, 0, 0.7536], ["Fe", "2a", 0, 0, 0], ["Au", "2d", 0, 0.5, 0.5], ["O", "4i", 0.2474, 0, 0.3094], ["O", "8j", 0.0341, 0.2484, 0.7862]], "relaxed_in": "r²SCAN+U (U = 2.5 eV on Fe)", "starting_structure": "a calculated one from the Alexandria database"}, "values": {"filled_shells": {"Fe 3d": {"electrons_per_atom": 5.6, "centre_eV": -5.62, "lower_mark_eV": -7.2, "upper_mark_eV": -1.8}, "Au 5d": {"electrons_per_atom": 8.2, "centre_eV": -5.42, "lower_mark_eV": -7.1, "upper_mark_eV": -1.1}, "O 2p": {"electrons_per_atom": 5.1, "centre_eV": -2.19, "lower_mark_eV": -6.0, "upper_mark_eV": -0.5}}, "shares_within_0.3_eV_of_the_valence_band_top_percent": {"O 2p": 79, "Au 5d": 14, "Sr 4d": 3, "Fe 3d": 2, "the rest": 2}, "shares_within_0.3_eV_of_the_conduction_band_bottom_percent": {"O 2p": 39, "Au 5d": 30, "Fe 3d": 19, "Sr 4d": 1, "the rest": 11}, "shares_of_the_highest_filled_state_percent": {"O 2p": 77, "Au 5d": 17, "Sr 4d": 3, "Fe 3d": 1, "the rest": 1}, "shares_of_the_lowest_empty_state_percent": {"O 2p": 35, "Au 5d": 31, "Fe 3d": 21, "the rest": 13}}, "ground_state": {"method": "r²SCAN+U", "program": "our DFT code", "energy_above_hull_meV_per_atom": 73, "magnetic_order": "antiferromagnetic"}, "notes_on_the_results": {"notes": ["The remaining notes are on the crystal's structure and ground state.", "The crystal's relaxation began in space group R-3 with 10 atoms in the primitive cell, and didn't keep that symmetry."]}, "run_times": {"this_property": ["Our DFT code, r²SCAN+U single point with density of states, 2 runs (20 atoms, 108 k-points, 864-point k-mesh for the density of states, spin-polarised): 8.3 to 10 min each on 16 vCPUs (AMD EPYC).", "Of these, the runs added for the analysis of the shells (methods run: r²SCAN+U) used 2.7 vCPU-hours.", "Of these, the runs added for the analysis of the band edges (methods run: r²SCAN+U) used 2.2 vCPU-hours.", "A calculation may also rest on runs that weren't added for it."]}}